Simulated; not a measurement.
{"formula": "Hg3Te2Br2", "space_group": "I2_13", "property": "Seebeck coefficient against doping and temperature", "of": {"carriers": "holes"}, "method": {"name": "Boltzmann equation at a constant relaxation time, on HSE06's bands with spin–orbit coupling, as our own script fitted them to its levels and r²SCAN's", "program": "The DFT code and BoltzTraP2 26.3.1", "known_error": "In our only tests with gaps over 1 eV in r²SCAN, on three oxides and TiCoSb, whose gaps reach 2.2 eV, it fell short of all 14 measured coefficients, typically by a third."}, "notes": ["BoltzTraP2 interpolated the bands from 117 k-points that symmetry leaves distinct, and misses further points near the edges by about 2 meV.", "Each mass is that of one parabolic band with as many holes and the same conductivity or Seebeck coefficient.", "While one sign of carrier conducts, the coefficient depends on how the relaxation time changes with energy, and not on its length. The second set of values has scattering in proportion to the density of states, which in doped crystals missed measurements by more, nearly always falling short, and sometimes had the wrong sign.", "Doping only moves the Fermi level in the static crystal's bands, which is crude at 10²¹ per cm³. Phonon drag and polarons are left out, and whether the crystal can be so doped or so heated isn't calculated.", "The remaining notes are on the crystal's structure and ground state.", "The gap in r²SCAN+rVV10 is typically 20 to 30% too narrow, by our tests."], "caution": "Some of these results are doubtful; see the notes after them.", "structure": {"cell": {"a": 9.574}, "sites": [["Hg", "12b", 0.3084, 0, 0.25], ["Te", "8a", 0.2794, 0.2794, 0.2794], ["Br", "8a", 0.0199, 0.0199, 0.0199]], "relaxed_in": "r²SCAN+rVV10", "starting_structure": "a measured one from the Crystallography Open Database"}, "values": {"net_doping_per_cm3": [1e+18, 1e+19, 1e+20, 1e+21], "seebeck_coefficient_microvolt_per_K": {"300 K": [725, 527, 330, 144], "600 K": [793, 594, 396, 200], "900 K": [822, 624, 425, 226]}, "seebeck_coefficient_with_scattering_by_density_of_states_microvolt_per_K": {"300 K": [674, 476, 282, 114], "600 K": [776, 577, 380, 193], "900 K": [819, 620, 422, 228]}, "conductivity_over_relaxation_time_1e18_per_ohm_m_s": {"300 K": [0.015, 0.15, 1.5, 13], "600 K": [0.012, 0.12, 1.2, 11], "900 K": [0.01, 0.1, 1.0, 9.5]}, "fermi_level_below_the_valence_band_top_eV": {"300 K": [-0.16, -0.1, -0.04, 0.04], "600 K": [-0.37, -0.25, -0.13, 0.0], "900 K": [-0.6, -0.42, -0.24, -0.05]}, "conductivity_mass_in_electron_masses": {"300 K": [1.8, 1.8, 1.9, 2.1], "600 K": [2.4, 2.4, 2.4, 2.5], "900 K": [2.8, 2.8, 2.8, 3.0]}, "seebeck_mass_in_electron_masses": {"300 K": [6.0, 6.0, 6.0, 5.8], "600 K": [5.1, 5.1, 5.1, 4.8], "900 K": [4.2, 4.2, 4.2, 4.0]}, "highest_power_factor_over_relaxation_time_1e10_W_per_m_K2_s": {"300 K": 29, "600 K": 44, "900 K": 49}, "doping_at_that_power_factor_per_cm3": {"300 K": 7e+20, "600 K": 1e+21, "900 K": 1e+21}, "seebeck_coefficient_at_that_power_factor_microvolt_per_K": {"300 K": 167, "600 K": 200, "900 K": 226}, "gap_of_these_bands_eV": 2.47}, "ground_state": {"method": "r²SCAN+rVV10", "program": "dft", "energy_above_hull_meV_per_atom": 0, "magnetic_order": "none"}, "notes_on_the_results": {"notes": ["The bands are r²SCAN's, corrected by a fit to HSE06's own levels at 33 k-points. Near the edges the fit misses a point that is left out of it by about 4 meV, on average.", "The bands have a gap of 2.47 eV, against a gap of 1.89 eV in r²SCAN with spin–orbit coupling.", "Within 0.3 eV of their top, the valence bands have maxima at a point near k = (0.4, 0.3, 0) (12 valleys, in one spin–orbit branch), at N (6 valleys, in one spin–orbit branch, 0.01 eV lower), at N (6 valleys, 0.07 eV lower) and at Γ (one valley, in one spin–orbit branch, 0.25 eV lower). Here k is in the reciprocal axes of the conventional cell. Valleys with a barrier of under 15 meV between them count as one. Where the coupling parts the spins, a valley that is named for a point may lie beside it.", "The highest power factor is sought among the dopings of 10¹⁷ to 10²¹ per cm³ that give the coefficient the carriers' own sign, and leave the Fermi level within 0.5 eV of the gap. At 600 and 900 K it is still rising at one of those limits."]}, "run_times": {"this_property": ["r²SCAN single point, 2 runs (14 atoms): 5 s (3×3×3 k-mesh) and 14 s (5×5×5 k-mesh) on 4 vCPUs (AMD EPYC 9R45).", "r²SCAN single point with band energies, 4 runs (14 atoms, 3×3×3 k-mesh): from 21 s (bands at 23 k-points) to 67 s (bands at 57 k-points) on 4 vCPUs (Intel Xeon), summing to 2.5 min.", "r²SCAN+SOC single point with band energies, 5 runs (14 atoms, 3×3×3 k-mesh): from 20 s (bands at 11 k-points) to 1.9 min (bands at 56 k-points) on 16 vCPUs (Intel Xeon), summing to 6.0 min.", "Gaussian-process model of a hybrid's correction to the bands, 3 runs: 2 s each on 4 vCPUs (AMD EPYC), summing to 6 s.", "HSE06+SOC single point with band energies, 3 runs (14 atoms, 2×2×2 k-mesh, light settings): from 2.9 min (bands at 9 k-points) to 3.9 min (bands at 12 k-points) on 32 vCPUs (Intel Xeon), summing to 10 min.", "BoltzTraP2, band interpolation and Boltzmann transport (14 atoms, 40 bands, 117 irreducible k-points): 7 s on 4 vCPUs (AMD EPYC).", "BoltzTraP2, band interpolation and search for valleys (14 atoms, 40 bands, 117 irreducible k-points): 3 s on 4 vCPUs (AMD EPYC).", "Together these used 7.3 vCPU-hours."]}}